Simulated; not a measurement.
{"series": "Guests making the same hops into vacancies of amorphous W₄N, in which only the guest changes", "guest": "Ir", "host": "amorphous W₄N", "what": "One Ir atom on a site of W, hopping into a vacancy of that site's element beside it. A real glass needn't diffuse by vacancies, which can close up, above all when it's warm.", "method": "Plane-wave PAW DFT in our DFT code, in neutral cells at the host's own lattice, with a Gaussian smearing of 0.1 eV and no vibrational terms. r²SCAN relaxed the atoms to about 0.025 eV/Å, and ran climbing-image elastic bands to 0.06, at the one k-point (¼, ¼, ¼) and without the program's default test that a top has only one unstable direction. Its energies are single points with a search for lower electronic states, on a shifted 2×2×2 mesh, with a smooth cutoff centred on 570 eV, and are extrapolated to no smearing. PBEsol and RPBE have the same structures, scaled to the host's volume in that functional, with no relaxation or search of their own, so a very low barrier can come out negative. They start from r²SCAN's state, or for a foreign guest from V to Ni afresh, with a moment on it.", "search": "The learned potential PET-MAD-S 1.6 tried 24 random vacancies, each with up to three of its nearest like atoms. 24 stayed open at both ends of a hop with a barrier, and each took its easiest such hop. r²SCAN ran 12 of them for the host's own atom, and these are among those that it confirmed. So they aren't a fair sample of all its sites, and probably favour that atom over a guest. A guest starts from that atom's band. The potential also relaxed three bowed paths for it, and r²SCAN ran the lowest that went another way, if that was about as low. Other neighbours' hops, and the vacancy's way back round the guest, weren't tried.", "definitions": "The substitution energy is that of exchanging a host atom for the guest, with both elements as reservoirs. It and the binding count from any lower state to which the host relaxed once its atom was put back (host_settled_by_eV). A vacancy's formation energy is against its own element too. The binding is positive where the guest makes the vacancy cheaper to form. The barrier is the path's top over its start. The activation over the host's own atom is the guest's barrier, less that atom's on the same hop and less the binding. An element's reference is its crystal, relaxed in each functional: face-centred cubic Ir; body-centred cubic W. A rate is (kT/h) exp(−barrier/kT), with that prefactor assumed, for a guest that is already at the start. It ignores the hop back, and so is no rate of diffusion. Neighbours lie within 0.45 Å of the sum of the two covalent radii. Charges and volumes are Bader's, and are null where the program warned of unstable basins at or beside the guest, and for Be, whose charges proved erratic. Moments are Hirshfeld's, and in a host that is otherwise no magnet a small one on the cell alone may be an artefact. atoms_near lists those within 3.6 Å of the guest, by their x, y and z from it in Å. band is at the one k-point, and gives each image's distance of the guest from its start in Å, and its energy in eV. Of the other bands, an unfinished one was usually stopped as too high, so its top is no saddle, and one to no well ends under 0.05 eV below its top. band's_warnings are the program's own codes. estimated_change_at_a_relaxed_volume_eV comes from the pressures and the bulk modulus, and isn't included in any value.", "lab_check": "This sort of host hasn't been checked. In metallic glasses, changes between guests in the main method's mean activation over the host's own atom missed those in measured activation energies of diffusion by 105% of their size.", "known_errors": "Sites differ, and one guest's barriers in one host scatter by a median 60% of their mean. A missed path leaves a barrier too high. Twice as many bowed paths from another seed moved 48 barriers by a mean of 0.000 eV (0.0% of their mean size). Going from the one k-point to the mesh moved 1309 barriers of voids and vacancies by a mean of 0.05 eV (5% of their mean size), and a 3×3×3 mesh then moved 16 voids' barriers by a mean of 0.02 eV (1% of their mean size). VASP's r²SCAN, on the same structures, differed from 23 barriers by a mean of 0.005 eV (0.5% of their mean size). The test of a top's order left 13 voids' barriers unchanged, 12 of them in metallic glasses. Three more, in trial cells of nitrides, gave no comparison, as the repeat found a lower start. No larger cell was tried.", "the_host": {"cells": "3 periodic cells with no surface, chosen from four or five for a low energy and no strong Bragg peak, though so small a cell can be partly ordered or demixed. Learned potentials quenched them from the melt (NEP89, under 1 GPa, at about 200 and 600 K/ps; PET-MAD-S 1.6 at about 1000 K/ps), with springs to keep hot anions from pairing. The learned PET-MAD-S 1.6 annealed each briefly and kept whichever of 550 or more local disturbances, swaps of unlike atoms among them, lowered it, and r²SCAN relaxed it to about zero stress. Such a glass can still settle further, and a deposited film can be more porous, less pure or crystalline.", "atoms_in_a_cell": {"N": 20, "W": 80}, "in_r²SCAN_without_spin": {"density_g_cm3": 17.42, "one_cell's_rough_bulk_modulus_GPa": 300, "states_at_the_Fermi_level_per_eV_and_atom": 0.53, "mean_Bader_charges_e": {"N": -1.56, "W": 0.39}}}, "over_the_hops": {"on_W_sites": {"substitution_energy_eV": {"count": 4, "mean": {"r²SCAN": -0.43, "PBEsol": -0.4, "RPBE": -0.37}, "r²SCAN's_range": [-0.91, 0.6], "r²SCAN's_standard_error": 0.35, "methods'_agreement_beyond_0.05_eV": {"on_each_member's_sign": {"agree": 4, "disagree": 0}, "on_each_pair's_order": {"agree": 5, "disagree": 1}}}, "binding_to_the_vacancy_eV": {"count": 3, "mean": {"r²SCAN": 0.11, "PBEsol": 0.08, "RPBE": 0.1}, "r²SCAN's_range": [0.31], "r²SCAN's_standard_error": 0.13, "methods'_agreement_beyond_0.05_eV": {"on_each_member's_sign": {"agree": 3, "disagree": 0}, "on_each_pair's_order": {"agree": 3, "disagree": 0}}}, "barrier_eV": {"count": 4, "mean": {"r²SCAN": 0.86, "PBEsol": 0.75, "RPBE": 0.77}, "r²SCAN's_range": [0.26, 1.92], "r²SCAN's_standard_error": 0.38, "methods'_agreement_beyond_0.05_eV": {"on_each_member's_sign": {"agree": 4, "disagree": 0}, "on_each_pair's_order": {"agree": 6, "disagree": 0}}}, "activation_over_the_host's_own_atom_eV": {"count": 3, "mean": {"r²SCAN": 0.04, "PBEsol": 0.06, "RPBE": 0.0}, "r²SCAN's_range": [-0.77, 0.6], "r²SCAN's_standard_error": 0.42, "methods'_agreement_beyond_0.05_eV": {"on_each_member's_sign": {"agree": 3, "disagree": 0}, "on_each_pair's_order": {"agree": 3, "disagree": 0}}}}}, "hops": [{"hop": 1, "cell": 1, "between_sites_of": "W", "barrier_eV": {"r²SCAN": 1.92, "PBEsol": 1.86, "RPBE": 1.75}, "end_over_start_eV": {"r²SCAN": -0.71, "PBEsol": -0.7, "RPBE": -0.68}, "substitution_energy_eV": {"r²SCAN": -0.56, "PBEsol": -0.58, "RPBE": -0.53}, "binding_to_the_vacancy_eV": {"PBEsol": 0.13, "RPBE": 0.13}, "activation_over_the_host's_own_atom_eV": {"r²SCAN": 0.29, "PBEsol": 0.36, "RPBE": 0.23}, "barrier_of_the_host's_own_atom_eV": {"r²SCAN": 1.49, "PBEsol": 1.36, "RPBE": 1.4}, "vacancy's_formation_energy_with_no_guest_eV": {"r²SCAN": 2.78, "PBEsol": 2.84, "RPBE": 2.61}, "log10_of_the_hop's_rate_per_s": {"100 °C": {"r²SCAN": -13.1, "PBEsol": -12.2, "RPBE": -10.8, "spread": 2.3}, "400 °C": {"r²SCAN": -1.3, "PBEsol": -0.7, "RPBE": 0.0, "spread": 1.3}}, "in_r²SCAN": {"with_no_vacancy": {"distance_from_the_site_Å": 0.0, "neighbours": {"W": {"count": 12, "shortest_Å": 2.59, "mean_Å": 2.8}}, "charge_e": -1.36, "volume_Å³": 18.2, "moment_μB": 0.0}, "at_the_start": {"neighbours": {"W": {"count": 11, "shortest_Å": 2.52, "mean_Å": 2.8}}, "charge_e": -1.34, "volume_Å³": 19.3, "moment_μB": 0.0, "atoms_near": "W -1.53 -1.37 1.47; W 2.52 0.30 0.62; W -0.81 -0.04 -2.58; W -1.06 2.37 -0.81; W 1.39 1.68 -1.64; W 1.82 -1.40 -1.52; W 0.34 0.34 2.74; W -0.78 -2.45 -1.19; W -2.85 -0.18 -0.63; W 0.96 2.59 1.19; W 1.62 -1.90 1.93"}, "at_the_top": {"neighbours": {"W": {"count": 10, "shortest_Å": 2.57, "mean_Å": 2.89}}, "charge_e": -1.01, "volume_Å³": 20.2, "moment_μB": 0.0, "atoms_near": "W -0.30 1.99 -1.60; W -0.82 -2.25 1.03; W 1.67 1.87 0.88; W -2.22 -1.18 -1.11; W 1.21 -0.55 2.41; W 1.99 0.76 -1.93; W -0.09 -0.88 -2.84; W 2.96 -0.56 0.21; W -0.78 3.11 0.94; W -3.05 1.48 -0.29; W -3.27 -0.62 1.35"}, "moving_most_across_the_top": "the guest", "at_the_end": {"neighbours": {"W": {"count": 11, "shortest_Å": 2.62, "mean_Å": 2.77}}, "charge_e": -1.49, "volume_Å³": 19.3, "moment_μB": 0.0}, "jump_Å": 2.58, "neighbours_left_behind": 6, "other_atoms_that_moved_over_1_Å": [], "band": [[0.0, 0.0], [0.0, 0.06], [0.4, 0.7], [1.2, 1.8], [1.9, 0.76], [2.5, -0.5], [2.6]], "moved_with_spin": false, "rise_in_the_cell's_pressure_from_start_to_top_GPa": 0.01, "estimated_change_at_a_relaxed_volume_eV": {"barrier": 0.0}}}, {"hop": 2, "cell": 1, "between_sites_of": "W", "barrier_eV": {"r²SCAN": 0.26, "PBEsol": 0.06, "RPBE": 0.18}, "end_over_start_eV": {"r²SCAN": -2.09, "PBEsol": -2.09, "RPBE": -2.07}, "substitution_energy_eV": {"r²SCAN": 0.6, "PBEsol": 0.65, "RPBE": 0.59}, "binding_to_the_vacancy_eV": {"r²SCAN": 0.31, "PBEsol": 0.24, "RPBE": 0.28}, "activation_over_the_host's_own_atom_eV": {"r²SCAN": -0.77, "PBEsol": -0.71, "RPBE": -0.73}, "barrier_of_the_host's_own_atom_eV": {"r²SCAN": 0.71, "PBEsol": 0.54, "RPBE": 0.64}, "vacancy's_formation_energy_with_no_guest_eV": {"r²SCAN": 2.78, "PBEsol": 2.98, "RPBE": 2.64}, "log10_of_the_hop's_rate_per_s": {"100 °C": {"r²SCAN": 9.4, "PBEsol": 12.0, "RPBE": 10.4, "spread": 2.6}, "400 °C": {"r²SCAN": 11.2, "PBEsol": 12.7, "RPBE": 11.8, "spread": 1.5}}, "in_r²SCAN": {"with_no_vacancy": {"distance_from_the_site_Å": 0.2, "neighbours": {"N": {"count": 2, "shortest_Å": 2.12, "mean_Å": 2.22}, "W": {"count": 12, "shortest_Å": 2.57, "mean_Å": 2.97}}, "charge_e": -0.73, "volume_Å³": 17.9, "moment_μB": 0.0}, "at_the_start": {"neighbours": {"N": {"count": 2, "shortest_Å": 2.14, "mean_Å": 2.15}, "W": {"count": 10, "shortest_Å": 2.62, "mean_Å": 2.91}}, "charge_e": -0.6, "volume_Å³": 18.7, "moment_μB": 0.0, "atoms_near": "N 0.53 -2.03 -0.43; N 1.23 0.98 -1.50; W -0.38 2.31 -1.18; W -0.42 0.33 2.60; W -1.63 -2.14 0.00; W 0.86 2.33 1.30; W -2.37 0.10 -1.51; W 0.53 -2.20 1.72; W -2.22 1.82 0.97; W 0.25 0.09 -3.06; W -0.62 -2.19 -2.40; W 2.59 -2.04 -0.29; W 3.10 0.34 -1.68; N -2.53 0.46 2.52"}, "at_the_top": {"neighbours": {"N": {"count": 2, "shortest_Å": 2.12, "mean_Å": 2.33}, "W": {"count": 7, "shortest_Å": 2.58, "mean_Å": 2.82}}, "charge_e": -0.62, "volume_Å³": 20.0, "moment_μB": 0.0, "atoms_near": "N 0.49 0.80 -1.90; N -0.34 -2.39 -0.76; W -1.23 0.13 2.26; W 0.17 2.43 0.91; W -1.13 2.00 -1.55; W -0.20 -2.46 1.37; W 1.79 -2.22 -0.58; W -2.35 -1.88 -0.13; W 2.31 0.10 -2.00; W -3.07 1.56 0.56; W -0.48 -0.15 -3.46; W -2.91 -0.04 -2.07"}, "moving_most_across_the_top": "the guest", "at_the_end": {"neighbours": {"W": {"count": 12, "shortest_Å": 2.6, "mean_Å": 2.91}}, "charge_e": -1.22, "volume_Å³": 20.5, "moment_μB": 0.0}, "jump_Å": 2.92, "neighbours_left_behind": 8, "other_atoms_that_moved_over_1_Å": [], "band": [[0.0, 0.0], [0.1, 0.12], [0.3, 0.03], [0.8], [1.3, -0.08], [1.8, -0.49], [2.4, -1.35], [2.8, -1.97], [2.9, -2.14], [2.9, -2.09], [2.9, -2.09]], "band's_warnings": ["neb_end_point"], "moved_with_spin": false, "rise_in_the_cell's_pressure_from_start_to_top_GPa": -0.87, "estimated_change_at_a_relaxed_volume_eV": {"barrier": -0.04}}}, {"hop": 3, "cell": 2, "between_sites_of": "W", "barrier_eV": {"r²SCAN": 0.85, "PBEsol": 0.69, "RPBE": 0.77}, "end_over_start_eV": {"r²SCAN": -0.23, "PBEsol": -0.36, "RPBE": -0.23}, "substitution_energy_eV": {"r²SCAN": -0.91, "PBEsol": -0.78, "RPBE": -0.78}, "binding_to_the_vacancy_eV": {"PBEsol": -0.13, "RPBE": -0.11}, "activation_over_the_host's_own_atom_eV": {"r²SCAN": 0.6, "PBEsol": 0.52, "RPBE": 0.5}, "barrier_of_the_host's_own_atom_eV": {"r²SCAN": 0.39, "PBEsol": 0.3, "RPBE": 0.37}, "vacancy's_formation_energy_with_no_guest_eV": {"r²SCAN": 1.91, "PBEsol": 2.06, "RPBE": 1.84}, "log10_of_the_hop's_rate_per_s": {"100 °C": {"r²SCAN": 1.4, "PBEsol": 3.6, "RPBE": 2.5, "spread": 2.2}, "400 °C": {"r²SCAN": 6.8, "PBEsol": 8.0, "RPBE": 7.4, "spread": 1.2}}, "in_r²SCAN": {"with_no_vacancy": {"distance_from_the_site_Å": 0.1, "neighbours": {"W": {"count": 11, "shortest_Å": 2.51, "mean_Å": 2.82}}, "charge_e": -1.3, "volume_Å³": 19.2, "moment_μB": 0.0}, "at_the_start": {"neighbours": {"W": {"count": 10, "shortest_Å": 2.63, "mean_Å": 2.84}}, "charge_e": -1.17, "volume_Å³": 21.3, "moment_μB": 0.0, "atoms_near": "W -0.19 -2.16 -1.49; W 0.87 -0.44 2.54; W 1.44 2.14 0.94; W -0.99 0.80 -2.47; W -1.41 -2.08 1.19; W 1.84 1.42 -1.65; W -2.71 -0.79 -0.73; W 1.42 -2.44 0.77; W -0.80 2.75 -0.83; W 2.99 -0.13 0.50; N 2.72 -1.83 -0.65"}, "at_the_top": {"neighbours": {"W": {"count": 11, "shortest_Å": 2.65, "mean_Å": 2.98}}, "charge_e": -1.03, "volume_Å³": 20.5, "moment_μB": 0.0, "atoms_near": "W 0.72 -1.93 -1.67; W 1.42 -1.04 2.03; W 2.09 1.66 0.49; W -0.22 2.35 -1.34; W -2.15 -1.28 -1.25; W -0.77 -2.61 0.71; W -0.40 0.36 -2.97; W 2.37 0.86 -2.04; W -0.23 3.05 1.15; N -3.27 0.30 -0.26; W -2.59 2.06 0.69; W -3.01 -0.69 1.52; W -1.55 1.10 3.02"}, "moving_most_across_the_top": "the guest", "at_the_end": {"neighbours": {"W": {"count": 13, "shortest_Å": 2.61, "mean_Å": 2.97}}, "charge_e": -1.17, "volume_Å³": 19.9, "moment_μB": 0.0}, "jump_Å": 1.94, "neighbours_left_behind": 4, "other_atoms_that_moved_over_1_Å": ["W 1.1"], "band": [[0.0, 0.0], [0.1, 0.04], [0.4, 0.44], [0.9], [1.4, 0.36], [1.8, -0.11], [1.9, -0.25]], "moved_with_spin": false, "rise_in_the_cell's_pressure_from_start_to_top_GPa": -0.79, "estimated_change_at_a_relaxed_volume_eV": {"barrier": -0.05}}}, {"hop": 4, "cell": 3, "between_sites_of": "W", "no_binding": "Beside the vacancy the guest led to an arrangement that is lower for the host's own atom too, and that gain would count as binding.", "doubts": ["Some of these results are doubtful; see the notes after them."], "barrier_eV": {"r²SCAN": 0.4, "PBEsol": 0.41, "RPBE": 0.4}, "end_over_start_eV": {"r²SCAN": 0.12, "PBEsol": 0.11, "RPBE": 0.1}, "substitution_energy_eV": {"r²SCAN": -0.83, "PBEsol": -0.89}, "barrier_of_the_host's_own_atom_eV": {"r²SCAN": 0.61, "PBEsol": 0.49, "RPBE": 0.56}, "vacancy's_formation_energy_with_no_guest_eV": {"r²SCAN": 2.12, "PBEsol": 2.2, "RPBE": 1.99}, "log10_of_the_hop's_rate_per_s": {"100 °C": {"r²SCAN": 7.5, "PBEsol": 7.4, "RPBE": 7.5, "spread": 0.1}, "400 °C": {"r²SCAN": 10.1, "PBEsol": 10.1, "RPBE": 10.2, "spread": 0.1}}, "in_r²SCAN": {"with_no_vacancy": {"distance_from_the_site_Å": 0.4, "neighbours": {"N": {"count": 1, "shortest_Å": 2.3, "mean_Å": 2.3}, "W": {"count": 8, "shortest_Å": 2.51, "mean_Å": 2.76}}, "charge_e": -1.15, "volume_Å³": 20.4, "moment_μB": 0.0}, "at_the_start": {"neighbours": {"W": {"count": 8, "shortest_Å": 2.57, "mean_Å": 2.86}}, "charge_e": -1.02, "volume_Å³": 22.7, "moment_μB": 0.0, "atoms_near": "W -1.14 0.15 2.30; W 2.35 -0.91 -0.61; W 0.82 -0.31 -2.67; W -1.31 -1.53 -1.96; W -2.25 -1.69 0.54; W 0.84 -2.33 1.47; W 2.25 1.83 -0.73; N 2.66 -1.10 1.45; W 1.51 2.24 2.04; W -1.14 2.99 1.59; N -1.47 2.60 -2.01"}, "at_the_top": {"neighbours": {"N": {"count": 1, "shortest_Å": 2.42, "mean_Å": 2.42}, "W": {"count": 11, "shortest_Å": 2.62, "mean_Å": 2.99}}, "charge_e": -0.94, "volume_Å³": 21.7, "moment_μB": 0.0, "atoms_near": "N -0.31 1.76 -1.64; W -0.03 -0.65 2.54; W -2.44 -0.81 -1.06; W -2.11 1.87 -0.40; W -2.47 -0.03 1.43; W -1.10 -2.51 0.83; W 0.10 2.18 1.97; W -0.23 -2.41 -1.73; W -0.49 0.25 -3.02; W 1.95 -1.10 -2.16; W 0.12 3.35 -0.42; W 1.71 1.73 -2.42; N 2.08 2.72 -0.62"}, "moving_most_across_the_top": "W, 4.0 Å from the guest", "at_the_end": {"neighbours": {"N": {"count": 1, "shortest_Å": 2.26, "mean_Å": 2.26}, "W": {"count": 11, "shortest_Å": 2.67, "mean_Å": 2.97}}, "charge_e": -0.91, "volume_Å³": 21.8, "moment_μB": 0.0}, "jump_Å": 1.49, "neighbours_left_behind": 4, "other_atoms_that_moved_over_1_Å": [], "band": [[0.0, 0.0], [0.3, 0.12], [0.8, 0.4], [1.2, 0.41], [1.3, 0.43], [1.4, 0.45], [1.5, 0.37], [1.5, 0.22], [1.5, 0.17]], "moved_with_spin": false, "rise_in_the_cell's_pressure_from_start_to_top_GPa": 0.3, "estimated_change_at_a_relaxed_volume_eV": {"barrier": 0.02}}, "notes_on_the_results": {"doubts": ["The motion across the top is chiefly that of other atoms, so the barrier of the hopping atom's own step may differ."]}}], "run_times": ["r²SCAN relaxations and elastic bands in our DFT code, for a hop into a vacancy, 3 runs (99 atoms): 30 to 52 s each on one H200.", "searches for lower electronic states, and single points in r²SCAN, PBEsol and RPBE, in our DFT code, 11 runs (99 to 100 atoms): 713 to 4,632 s each on 16 vCPUs (AMD EPYC, Intel Xeon).", "a search for paths on the learned potential PET-MAD-S 1.6, 4 runs (99 atoms): 435 to 504 s each on 4 vCPUs (AMD EPYC).", "r²SCAN relaxations and elastic bands in our DFT code, for a hop into a vacancy, 4 runs (99 atoms): 449 to 1,521 s each on 16 vCPUs (AMD EPYC, Intel Xeon).", "searches for lower electronic states, and single points in r²SCAN, PBEsol and RPBE, in our DFT code, 4 runs (99 atoms): 92 to 109 s each on one H200.", "r²SCAN relaxations in our DFT code, of a guest on the host's site, 4 runs (100 atoms): 185 to 281 s each on 8 vCPUs (AMD EPYC).", "r²SCAN relaxations and elastic bands in our DFT code, for a hop into a vacancy (99 atoms): 34 s on one H100.", "r²SCAN relaxation of an element's crystal in our DFT code, 2 runs (1 atoms): 9 to 20 s each on 8 vCPUs (AMD EPYC).", "PBEsol relaxation of an element's crystal in our DFT code, 2 runs (1 atoms): 7 to 20 s each on 8 vCPUs (AMD EPYC).", "RPBE relaxation of an element's crystal in our DFT code, 2 runs (1 atoms): 7 to 13 s each on 8 vCPUs (AMD EPYC)."]}